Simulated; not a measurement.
{"formula": "C2H24Co2N22O8", "space_group": "P-1", "property": "electric field gradients and quadrupole couplings", "method": {"name": "r²SCAN+rVV10", "program": "dft", "known_error": "In our tests on 74 crystals, 83 quadrupole couplings of various elements lay typically 10% from the measured ones, and within 25% four times in five, though small ones can be far off."}, "notes": ["The gradients are for atoms at rest. Vzz is the tensor's principal value of largest size. A coupling is the size of eQVzz/h, for the isotope's tabulated quadrupole moment Q (Stone, IAEA, INDC(NDS)-0833, 2021). A site's number counts its element's sites in the structure's order.", "Our tests had no ²H, and no ¹⁴N in a molecule. Where water or a CH₃, NH₃ or NH₄ group turns, a measured coupling is an average, and can be far smaller.", "The remaining notes are on the crystal's structure and ground state.", "In a crystal of molecules, the gap in r²SCAN+rVV10 was typically 35 to 45% narrower than by G₀W₀ in our tests."], "caution": "Some of these results are doubtful; see the notes after them.", "values": {"sites": {"Co": {"Vzz_1e21_V_per_m2": -1.56, "asymmetry": 0.39, "Vzz_axis": "at 88° to its shortest bond (to N)", "isotope": "59Co", "quadrupole_coupling_size_MHz": 15.8, "highest_NQR_line_MHz": 3.34}, "C": {"Vzz_1e21_V_per_m2": -0.6, "asymmetry": 0.96}, "O1": {"Vzz_1e21_V_per_m2": -20.0, "asymmetry": 0.67, "isotope": "17O", "quadrupole_coupling_size_MHz": 12.4, "highest_NQR_line_MHz": 3.47}, "O2": {"Vzz_1e21_V_per_m2": -20.0, "asymmetry": 0.66, "isotope": "17O", "quadrupole_coupling_size_MHz": 12.4, "highest_NQR_line_MHz": 3.47}, "O3": {"Vzz_1e21_V_per_m2": -20.3, "asymmetry": 0.64, "isotope": "17O", "quadrupole_coupling_size_MHz": 12.6, "highest_NQR_line_MHz": 3.52}, "O4": {"Vzz_1e21_V_per_m2": -20.3, "asymmetry": 0.63, "isotope": "17O", "quadrupole_coupling_size_MHz": 12.6, "highest_NQR_line_MHz": 3.54}, "N1": {"Vzz_1e21_V_per_m2": -2.59, "asymmetry": 0.39, "isotope": "14N", "quadrupole_coupling_size_MHz": 1.28, "highest_NQR_line_MHz": 1.09}, "N2": {"Vzz_1e21_V_per_m2": -2.78, "asymmetry": 0.28, "isotope": "14N", "quadrupole_coupling_size_MHz": 1.37, "highest_NQR_line_MHz": 1.13}, "N3": {"Vzz_1e21_V_per_m2": -7.67, "asymmetry": 0.21, "isotope": "14N", "quadrupole_coupling_size_MHz": 3.79, "highest_NQR_line_MHz": 3.04}, "N4": {"Vzz_1e21_V_per_m2": -7.65, "asymmetry": 0.21, "isotope": "14N", "quadrupole_coupling_size_MHz": 3.78, "highest_NQR_line_MHz": 3.03}, "N5": {"Vzz_1e21_V_per_m2": -3.1, "asymmetry": 0.08, "isotope": "14N", "quadrupole_coupling_size_MHz": 1.53, "highest_NQR_line_MHz": 1.18}, "N6": {"Vzz_1e21_V_per_m2": -3.31, "asymmetry": 0.1, "isotope": "14N", "quadrupole_coupling_size_MHz": 1.64, "highest_NQR_line_MHz": 1.27}, "N7": {"Vzz_1e21_V_per_m2": -8.25, "asymmetry": 0.24, "isotope": "14N", "quadrupole_coupling_size_MHz": 4.08, "highest_NQR_line_MHz": 3.31}, "N8": {"Vzz_1e21_V_per_m2": -8.05, "asymmetry": 0.35, "isotope": "14N", "quadrupole_coupling_size_MHz": 3.98, "highest_NQR_line_MHz": 3.34}, "N9": {"Vzz_1e21_V_per_m2": -8.96, "asymmetry": 0.46, "isotope": "14N", "quadrupole_coupling_size_MHz": 4.43, "highest_NQR_line_MHz": 3.84}, "N10": {"Vzz_1e21_V_per_m2": -9.05, "asymmetry": 0.43, "isotope": "14N", "quadrupole_coupling_size_MHz": 4.47, "highest_NQR_line_MHz": 3.84}, "N11": {"Vzz_1e21_V_per_m2": -10.6, "asymmetry": 0.23, "isotope": "14N", "quadrupole_coupling_size_MHz": 5.25, "highest_NQR_line_MHz": 4.24}, "H1": {"Vzz_1e21_V_per_m2": 2.95, "asymmetry": 0.04, "isotope": "2H", "quadrupole_coupling_size_MHz": 0.204, "highest_NQR_line_MHz": 0.155}, "H2": {"Vzz_1e21_V_per_m2": 3.36, "asymmetry": 0.03, "isotope": "2H", "quadrupole_coupling_size_MHz": 0.232, "highest_NQR_line_MHz": 0.176}, "H3": {"Vzz_1e21_V_per_m2": 2.89, "asymmetry": 0.05, "isotope": "2H", "quadrupole_coupling_size_MHz": 0.2, "highest_NQR_line_MHz": 0.152}, "H4": {"Vzz_1e21_V_per_m2": 3.11, "asymmetry": 0.04, "isotope": "2H", "quadrupole_coupling_size_MHz": 0.215, "highest_NQR_line_MHz": 0.163}, "H5": {"Vzz_1e21_V_per_m2": 3.35, "asymmetry": 0.05, "isotope": "2H", "quadrupole_coupling_size_MHz": 0.232, "highest_NQR_line_MHz": 0.176}, "H6": {"Vzz_1e21_V_per_m2": 3.09, "asymmetry": 0.06, "isotope": "2H", "quadrupole_coupling_size_MHz": 0.214, "highest_NQR_line_MHz": 0.164}, "H7": {"Vzz_1e21_V_per_m2": 3.34, "asymmetry": 0.05, "isotope": "2H", "quadrupole_coupling_size_MHz": 0.231, "highest_NQR_line_MHz": 0.176}, "H8": {"Vzz_1e21_V_per_m2": 3.24, "asymmetry": 0.04, "isotope": "2H", "quadrupole_coupling_size_MHz": 0.224, "highest_NQR_line_MHz": 0.171}, "H9": {"Vzz_1e21_V_per_m2": 3.32, "asymmetry": 0.04, "isotope": "2H", "quadrupole_coupling_size_MHz": 0.23, "highest_NQR_line_MHz": 0.175}, "H10": {"Vzz_1e21_V_per_m2": 3.37, "asymmetry": 0.03, "isotope": "2H", "quadrupole_coupling_size_MHz": 0.233, "highest_NQR_line_MHz": 0.176}, "H11": {"Vzz_1e21_V_per_m2": 3.31, "asymmetry": 0.06, "isotope": "2H", "quadrupole_coupling_size_MHz": 0.229, "highest_NQR_line_MHz": 0.175}, "H12": {"Vzz_1e21_V_per_m2": 3.27, "asymmetry": 0.06, "isotope": "2H", "quadrupole_coupling_size_MHz": 0.226, "highest_NQR_line_MHz": 0.173}}}, "structure": {"cell": {"a": 7.078, "b": 7.197, "c": 10.091, "alpha": 96.49, "beta": 106.57, "gamma": 94.27}, "sites": [["Co", "2i", 0.0294, 0.2545, 0.2546], ["C", "2i", 0.4552, 0.3407, 0.8487], ["O", "2i", 0.045, 0.7117, 0.4909], ["O", "2i", 0.0808, 0.2047, 0.9941], ["O", "2i", 0.2793, 0.6301, 0.6539], ["O", "2i", 0.335, 0.1485, 0.1539], ["N", "2i", 0.0092, 0.5018, 0.8071], ["N", "2i", 0.0819, 0.0168, 0.3252], ["N", "2i", 0.116, 0.6896, 0.6144], ["N", "2i", 0.1655, 0.1964, 0.1186], ["N", "2i", 0.2184, 0.8566, 0.8832], ["N", "2i", 0.2779, 0.3675, 0.3919], ["N", "2i", 0.305, 0.2293, 0.7549], ["N", "2i", 0.3748, 0.6699, 0.1841], ["N", "2i", 0.3842, 0.1487, 0.6621], ["N", "2i", 0.4235, 0.7898, 0.3015], ["N", "2i", 0.4223, 0.4567, 0.9566], ["H", "2i", 0.0392, 0.0831, 0.7087], ["H", "2i", 0.0267, 0.4088, 0.7287], ["H", "2i", 0.1115, 0.5526, 0.1666], ["H", "2i", 0.1334, 0.5007, 0.8893], ["H", "2i", 0.12, 0.0368, 0.4317], ["H", "2i", 0.1987, 0.9589, 0.302], ["H", "2i", 0.226, 0.8092, 0.9759], ["H", "2i", 0.2261, 0.9997, 0.9031], ["H", "2i", 0.2916, 0.3175, 0.4845], ["H", "2i", 0.2858, 0.5103, 0.4132], ["H", "2i", 0.3387, 0.822, 0.8532], ["H", "2i", 0.396, 0.3336, 0.3586]], "relaxed_in": "r²SCAN+rVV10", "starting_structure": "a measured one from the Crystallography Open Database"}, "ground_state": {"method": "r²SCAN+rVV10", "program": "dft", "energy_above_hull_meV_per_atom": 255, "magnetic_order": "none"}, "notes_on_the_results": {"notes": ["By Löwdin's projections, Co's d orbitals hold 7.48 electrons, and dxy + dx²−y² − (dxz + dyz)/2 − dz² is −0.01, with z along the axis of Vzz. These counts move charge from anions to cations, so they compare only between sites with like neighbours, and to about 0.03 electron. A positive imbalance makes Vzz more positive, but uneven p orbitals, which aren't counted, often outweigh it.", "Where the asymmetry is near 1, Vzz's sign and axis say little."]}, "run_times": {"this_property": ["r²SCAN+rVV10 single point with electric field gradients (58 atoms, 96 k-points): 21 s on 16 vCPUs (AMD EPYC).", "r²SCAN+rVV10 single point (58 atoms, 96 k-points): 33 s on 16 vCPUs (AMD EPYC).", "Together these used 14 vCPU-minutes."]}}